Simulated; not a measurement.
{"formula": "La5Y3As8", "space_group": "R-3m", "property": "plasma frequency and Fermi velocity", "method": {"name": "r²SCAN+rVV10", "program": "The DFT code and BoltzTraP2 26.3.1", "known_error": "In our tests on 28 metals, its plasma frequencies missed the measured ones by 13% in the median and were mostly too high, most of all in the magnets Fe and FeSn, at 1.7 and 2.6 times the measured."}, "notes": ["The sums over the Fermi surface are at 300 K, without spin–orbit coupling. The plasma frequency is Drude's, unscreened. All electrons are taken to have one mean free path λ, which isn't calculated. Correlations that make electrons heavier are left out."], "caution": "Some of these results are doubtful; see the notes after them.", "values": {"plasma_frequency_eV": 0.71, "rms_fermi_velocity_1e5_m_per_s": 3.19, "resistivity_times_mean_free_path_1e-16_ohm_m2": 342}, "structure": {"cell": {"a": 8.542, "c": 20.905}, "sites": [["La", "3a", 0, 0, 0], ["La", "3b", 0, 0, 0.5], ["La", "9d", 0.5, 0, 0.5], ["Y", "9e", 0.5, 0, 0], ["As", "6c", 0, 0, 0.2543], ["As", "18h", 0.1636, 0.8364, 0.5864]], "relaxed_in": "r²SCAN+rVV10", "starting_structure": "a calculated one from the Alexandria database"}, "ground_state": {"method": "r²SCAN+rVV10", "program": "dft", "energy_above_hull_meV_per_atom": 18, "magnetic_order": "none"}, "notes_on_the_results": {"notes": ["On their own k-mesh, these sums have 0.052 states per eV and atom at the Fermi level.", "The resistivity times λ is 340 × 10⁻¹⁶ Ω m² in the ab plane and 346 along c, with a harmonic mean of 342.", "These figures aren't quite converged: between the two densest k-meshes that were used, the plasma frequency differs by 4%.", "A check of the slopes at some points suggests that the interpolation makes the plasma frequency about 3% too low.", "In this method it has few carriers, whose number rests on a slight overlap of the bands, so these figures are only rough.", "The remaining notes are on the crystal's structure and ground state.", "The ground state's bands, in r²SCAN+rVV10, touch or overlap only slightly, and that functional can close a real gap."]}, "run_times": {"this_property": ["r²SCAN+rVV10 single point with band energies, 20 runs (16 atoms, 5×5×5 k-mesh): from 14 s (bands at 32 k-points) to 2.7 min (bands at 1,446 k-points) on 16 vCPUs, summing to 29 min.", "BoltzTraP2, band interpolation and Boltzmann transport, 6 runs (16 atoms, 9 bands): from 2 s (32 irreducible k-points) to 55 s (3,009 irreducible k-points) on 4 vCPUs (Intel Xeon), summing to 73 s.", "BoltzTraP2, band interpolation and Boltzmann transport (16 atoms, 9 bands, 8,672 irreducible k-points): 5.0 min on 32 vCPUs (Intel Xeon).", "Together these used 11 vCPU-hours."]}}